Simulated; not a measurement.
{"material": "amorphous Sb₂₂As₁₄Se₆₄", "nominal_atomic_percent": {"As": 14.0, "Sb": 22.0, "Se": 64.0}, "how_its_cells_were_made": "A learned potential (a NEP) cooled 6 melts of about 100 atoms (starting temperature 1200 K) at 0.7 K/ps, under 0.3 GPa, and another, PET-MAD, annealed them. VASP, in r²SCAN+rVV10 without spin, then relaxed each glass's atoms and volume at 0 K. The melts were cooled under a load, which was chosen to bring six trial glasses near their measured densities. So fast a quench leaves more disorder than a real glass has, and the composition may really crystallise or unmix.", "cells": 6, "density": {"method": "The volume that VASP's r²SCAN+rVV10 gave after the learned potential's quench.", "known_error": "It was about 4% under the measured density in 32 chalcogenide glasses and films.", "g_per_cm3": 4.92}, "thermal_conductivity": {"method": "Calculated by the harmonic theory of Allen and Feldman, in r²SCAN+rVV10 without spin, by our plane-wave PAW DFT code. That relaxed each cell's atoms again at its volume, to 0.003 eV/Å, and found its force constants by perturbation theory, at 300 eV and Γ. They were interpolated to 4×4×4 wavevectors, with the long-ranged forces of the Born charges. Those forces are left out in cells 2, 3, 4, 5 and 6, where the filled and empty levels at that k-point, which may be a defect's, lie within 0.5 eV, and the levels there are smeared by 0.05 eV. A mode's diffusivity sums its couplings to the others by the heat flux, and we gave that sum's delta function a Gaussian's standard deviation of 0.34 to 0.36 meV, which is four spacings of the lower half of the modes. The modes have Bose–Einstein statistics, and the structure is frozen at every temperature. Anharmonicity, the long free paths of sound waves, any electrons' heat and a film's interfaces are left out.", "known_error": "It usually reads low, and it failed its check on changes. For about 35 chalcogenide glasses and films at room temperature, it gave a median of about 0.75 of the measured value, and 0.6 to 1.15 for eight in ten. Most bulk selenides read about 0.7, as did Ge₂Sb₂Te₅, the best-measured film, while one laboratory's films and two Te-rich glasses mostly read high. It followed the changes among bulk Ge–Ga–Se glasses, but among like tellurides it did worse than assuming none. Other temperatures are unchecked, and many such glasses soften or crystallise below 600 K.", "numerical_tests": "In tests on about ten chalcogenide cells, another k-point moved the value at 300 K by up to 4%, and the recommended 500 eV by about 1% at most. Leaving out the Born charges' forces lowered it by 2 to 6%. VASP's force constants, with our own sum, gave 7% more in one cell. Twice the atoms moved GeSe₂'s by −1 ± 3%.", "cautions": ["Some of these results are doubtful; see the notes after them."], "at_300_k_w_per_m_k": 0.156, "its_standard_error_over_the_cells": 0.002, "by_cell_at_300_k_w_per_m_k": {"1": 0.16, "2": 0.155, "3": 0.165, "4": 0.149, "5": 0.156, "6": 0.15}, "thermal_diffusivity_at_300_k_mm2_per_s": 0.116, "by_temperature_w_per_m_k": {"100 K": 0.142, "150 K": 0.15, "200 K": 0.153, "250 K": 0.155, "300 K": 0.156, "400 K": 0.157, "500 K": 0.157, "600 K": 0.157}, "notes_on_the_results": {"cautions": ["In cell 2, some interpolated modes away from Γ are imaginary, and are left out."]}}, "minimum_thermal_conductivity": {"method": "Cahill and Pohl's formula, for comparison, with the speeds of sound from Voigt's averages of VASP's r²SCAN+rVV10 elastic constants. For those a learned potential proposed how the ions follow a strain.", "known_error": "It reads high. For about 35 chalcogenides, the value at 300 K was a median 1.3 times the measured one, and 1.1 to 2.1 for eight in ten. Such cells' Young's moduli average about 14% under the measured ones, so the speeds are probably a little low.", "longitudinal_and_transverse_speeds_km_per_s": [2.21, 1.16], "at_300_k_w_per_m_k": 0.26, "at_high_temperature_w_per_m_k": 0.26}, "thermodynamics": {"method": "Our harmonic sums over the same r²SCAN+rVV10 modes of our DFT code, at constant volume.", "known_error": "They weren't checked against measurements. They leave out anharmonicity, expansion, the glass transition and the configurational entropy.", "heat_capacity_j_per_g_k": {"100 K": 0.211, "150 K": 0.245, "200 K": 0.26, "250 K": 0.268, "300 K": 0.273, "400 K": 0.278, "500 K": 0.28, "600 K": 0.281}, "vibrational_entropy_at_300_k_j_per_k_and_mole_of_atoms": 44.0, "zero_point_energy_mev_per_atom": 23.3}, "vibrations": {"method": "Our sums over the same harmonic r²SCAN+rVV10 modes and Allen–Feldman diffusivities of our DFT code, with the cells pooled. A participation ratio is 1 where all atoms share a mode's energy equally.", "known_error": "They weren't checked against measurements. In four cells of various glasses, VASP's wavenumbers agreed within about 5 cm⁻¹ (root mean square). So small a cell describes the lowest band poorly, and overstates a localised mode's participation ratio.", "columns": ["per cent of the modes", "their mean diffusivity in mm²/s", "per cent of the conductivity at 300 K", "their mean participation ratio at Γ", "per cent of the infrared intensity at Γ, by the Born charges of cell 1"], "by_wavenumber_per_cm": {"0 to 20": [3.0, 0.456, 12.1, 0.45, 0.2], "20 to 40": [9.7, 0.291, 25.3, 0.49, 1.9], "40 to 60": [11.8, 0.195, 20.5, 0.46, 3.1], "60 to 80": [12.2, 0.14, 15.2, 0.45, 6.3], "80 to 100": [11.0, 0.108, 10.5, 0.41, 8.0], "100 to 120": [8.3, 0.072, 5.2, 0.32, 5.3], "120 to 140": [4.8, 0.035, 1.4, 0.17, 6.1], "140 to 160": [3.3, 0.025, 0.7, 0.11, 3.0], "160 to 180": [5.2, 0.042, 1.9, 0.15, 25.6], "180 to 200": [7.6, 0.043, 2.8, 0.2, 14.6], "200 to 220": [8.0, 0.037, 2.4, 0.2, 11.3], "220 to 240": [6.1, 0.024, 1.2, 0.13, 6.2], "240 to 260": [5.9, 0.014, 0.6, 0.09, 5.2], "260 to 280": [3.0, 0.006, 0.1, 0.06, 3.2], "280 to 300": [0.1, 0.0, 0.0, 0.02, 0.0], "300 to 320": [0.1, 0.0, 0.0, 0.02, 0.0]}}, "run_times": ["r²SCAN+rVV10 relaxation, perturbation theory with a field and Allen–Feldman sums in our DFT code (100 atoms): 1,080 s on 16 vCPUs (AMD EPYC).", "r²SCAN+rVV10 relaxation, perturbation theory and Allen–Feldman sums in our DFT code, 5 runs (100 atoms): 944 to 1,203 s each on 16 vCPUs (AMD EPYC)."]}